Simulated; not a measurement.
{"formula": "AgNi(SO4)2", "space_group": "C2/m", "property": "relaxed structure and formation energy", "method": {"name": "r²SCAN+U (U = 2.4 eV on Ni)", "program": "dft", "known_error": "On oxides and halides with a U in our tests, it missed measured formation enthalpies by 0.03 eV per atom and volumes by 1% on average. Its competing phases and elements may have used any of our builds. Put on one zero, their energies agreed within 0.13 meV per atom in nine of ten, but about one magnetic run in fifty ended in another state."}, "notes": ["The hull is built from a list of measured and predicted phases of these elements, in the same method. Most of those were relaxed by a learned potential and then loosely by DFT, which in a few left the potential's cell as it was.", "The energies of the metals with a U, and of O₂, F₂ and Cl₂, each have a shift that is fitted to measured formation enthalpies.", "A label such as O1 counts that element's sites, in the structure's order.", "Through its 6 O, Ag shares edges with 2 Ni, and corners with 6 S. Through its 6 O, Ni shares edges with 2 Ag, and corners with 6 S. Through its 4 O, S shares corners with 3 Ag and 3 Ni.", "The formation energy is relative to fcc Ag, Ni's fitted energy, orthorhombic S₈ and O₂'s fitted energy.", "Its gap is called direct or indirect in the zone of the magnetic cell, which is twice as large as the crystal's primitive cell and folds its bands.", "r²SCAN+U can choose the wrong magnetic order, or give one to a crystal that really has none."], "caution": "Some of these results are doubtful; see the notes after them.", "values": {"formation_energy_eV_per_atom": -1.311, "energy_above_hull_meV_per_atom": 7, "band_gap_eV": 0.16, "gap_is_direct": false, "least_direct_gap_eV": 0.37, "density_g_per_cm3": 4.12, "volume_Å3_per_atom": 12.03, "magnetic_order": "antiferromagnetic", "kind_of_order_is_decided_in_this_method": true, "net_moment_μB_per_formula_unit": 0.0, "dimensions_of_bonding": 3, "is_polar": false, "nearest_neighbours_Å": {"S–O": 1.45, "Ni–O": 2.01, "Ag–O": 2.12}, "neighbours": {"Ag": "6 O (2 at 2.12 and 4 at 2.43 Å, the nearest two 180° apart) [AgO₆ octahedron, uneven bonds, angles 71 to 109°]", "Ni": "6 O (2 at 2.01 and 4 at 2.08 Å) [NiO₆ octahedron, angles 86 to 94°]", "S": "4 O (1 at 1.45, 1 at 1.48 and 2 at 1.49 Å)", "O1": "1 S at 1.45 Å and 1 Ni at 2.01 Å (S–O–Ni 142°)", "O2": "1 S at 1.48 Å and 1 Ag at 2.12 Å (S–O–Ag 131°)", "O3": "1 S at 1.49 Å, 1 Ni at 2.08 Å (S–O–Ni 131°) and 1 Ag at 2.43 Å"}, "shortest_distances_of_other_pairs_Å": {"Ag–Ni": 3.43}, "lowest_mixture_of_other_formulas": [{"formula": "NiSO4", "space_group": "Cmcm", "share_of_atoms": 0.5, "formation_energy_eV_per_atom": -1.521, "structure_is_from": "the Materials Project"}, {"formula": "AgSO4", "space_group": "C2/c", "share_of_atoms": 0.5, "formation_energy_eV_per_atom": -1.112, "structure_is_from": "the Materials Project"}], "energy_above_that_mixture_meV_per_atom": 5}, "structure": {"cell": {"a": 8.042, "b": 5.249, "c": 6.852, "beta": 93.12}, "sites": [["Ag", "2a", 0, 0, 0], ["Ni", "2c", 0, 0, 0.5], ["S", "4i", 0.3484, 0, 0.272], ["O", "4i", 0.2405, 0, 0.4352], ["O", "4i", 0.2583, 0, 0.0776], ["O", "8j", 0.0428, 0.2691, 0.7188]], "relaxed_in": "r²SCAN+U (U = 2.4 eV on Ni)", "before_relaxation": {"source": "a calculated one, made by putting other elements into a structure from the Materials Project or the Crystallography Open Database and relaxing it with the learned potential PET-OMat", "space_group": "C2/m", "cell": {"a": 8.168, "b": 5.339, "c": 6.908, "beta": 93.53}, "sites": [["Ag", "2a", 0, 0, 0], ["Ni", "2c", 0, 0, 0.5], ["S", "4i", 0.3457, 0, 0.273], ["O", "4i", 0.2384, 0, 0.4347], ["O", "4i", 0.2564, 0, 0.0776], ["O", "8j", 0.0465, 0.2713, 0.7174]]}}, "notes_on_the_results": {"notes": ["A learned potential took the relaxation's first steps, and DFT finished it. Its relaxation looked for no distortion of lower symmetry, except any that an order of spins or orbitals brings. A separate calculation of its harmonic phonons, in the same method, gave an imaginary mode. That may mean that the crystal would distort at 0 K, but in a metal or a magnet it can also be only an error of that calculation. These values are for the structure as given.", "The crystal lies 7 meV per atom above another structure of this formula, one from our own calculations in space group P-1. That structure has a formation energy of −1.318 eV per atom and 12.1 Å³ per atom, and is listed with 12 atoms in its primitive cell. On its own mesh of k-points, that structure's gap is 0.5 eV in r²SCAN+U (a full calculation may find another magnetic order, and a gap that differs by about 1 eV).", "Occupations of the d shells' natural orbitals, out of 1 for each spin, with U = 2.4 eV on Ni: Ni, majority 1.00 × 3, 0.99 × 2 and minority 1.00 × 2, 0.99, 0.11 × 2.", "The electrons with a U may settle in several states, and this is the lowest that a search found in this cell.", "The crystal has moments on Ag, which has no U, and in our tests on such compounds so narrow a gap in r²SCAN+U was typically a seventh of HSE06's."]}, "run_times": {"relaxation_and_ground_state": ["The learned potential PET-OMat, first guess at the structure, which DFT may not use (12 atoms): 9 s on 4 vCPUs (AMD EPYC).", "r²SCAN+U single point, 5 runs: from 9 s (12 atoms, 60 k-points, spin-polarised) to 10 s (24 atoms, 24 k-points, spin-polarised, light settings) on 4 vCPUs (AMD EPYC), summing to 48 s.", "r²SCAN+U single point, 19 runs (spin-polarised): from 7 s (12 atoms, 192 k-points, light settings) to 41 s (48 atoms, 48 k-points, light settings) on 16 vCPUs (AMD EPYC), summing to 5.0 min.", "r²SCAN+U search for the lowest filling of the orbitals, 2 runs (spin-polarised, light settings): 12 s (24 atoms, 12 k-points) and 16 s (12 atoms, 18 k-points) on 4 vCPUs (AMD EPYC).", "r²SCAN+U relaxation, 3 runs (spin-polarised, 6 steps): from 19 s (24 atoms, 72 k-points) to 27 s (12 atoms, 288 k-points) on 16 vCPUs, summing to 73 s.", "r²SCAN+U single point with band energies, 3 runs (24 atoms, 300 k-points, spin-polarised): from 27 s (bands at 49 k-points) to 41 s (bands at 153 k-points) on 16 vCPUs (AMD EPYC), summing to 97 s.", "Together these used 2.2 vCPU-hours."]}}